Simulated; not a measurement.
{"formula": "Sr(NO3)2", "space_group": "Pa-3", "property": "Bader charges", "method": {"name": "r²SCAN, with Bader's analysis of the density", "program": "our DFT code", "known_error": "In our tests on over 100 crystals, our DFT code's and VASP's mean charges of an element differed by 0.01 e in the median, and by about 0.3 e at most, in perchlorates, where our DFT code's match a calculation with all the electrons."}, "notes": ["A Bader charge is not an oxidation state: in a salt it's usually smaller, and in an alloy it also counts how the atoms share the space.", "Our own script averages the atoms' charges, and gives any maximum of the density on a bond between two like atoms of a non-metal or metalloid to those atoms.", "The remaining notes are on the crystal's structure and ground state.", "The gap in r²SCAN is typically 20 to 30% too narrow, by our tests."], "structure": {"cell": {"a": 7.767}, "sites": [["Sr", "4a", 0, 0, 0], ["N", "8c", 0.3412, 0.3412, 0.3412], ["O", "24d", 0.0273, 0.7296, 0.7806]], "relaxed_in": "r²SCAN", "starting_structure": "a measured one from the Crystallography Open Database"}, "values": {"mean_charges_e": {"Sr": 1.72, "N": 0.89, "O": -0.58}, "mean_basin_volumes_Å3": {"Sr": 16.7, "N": 5.7, "O": 14.3}}, "ground_state": {"method": "r²SCAN", "program": "our DFT code", "energy_above_hull_meV_per_atom": 0, "magnetic_order": "none"}, "notes_on_the_results": {"notes": ["The basins leave out 3% of the cell, where the density is under 0.001 electrons per bohr³."]}, "run_times": {"this_property": ["Our DFT code, r²SCAN single point with Bader charges (36 atoms, 5×5×5 k-mesh): 9 s on 16 vCPUs (AMD EPYC)."]}}